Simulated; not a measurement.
{"formula": "Ag2InGaO4", "space_group": "P-3m1", "property": "point defect", "of": {"defect": "N on O's site", "site": ["O", "2d", "1/3", "2/3", 0.4242]}, "method": {"name": "r²SCAN supercell at one k-point, searched from several starting structures in PBEsol, corrected for its size, and set against HSE06's band edges", "program": "VASP 6.6.1, with our DFT code for the band edges and the permittivity, and pydefect 0.10.1 for the correction", "known_error": "Twenty-four acceptors' levels were 0.26 eV from measured ones on average, and mostly too deep, and localised holes were up to 0.8 eV too deep; formation energies were 0.5 eV off for Schottky and Frenkel pairs, nearly all in halides, and a like calculation of neutral oxygen vacancies was 0.8 eV off."}, "notes": ["Charges from +1 to −1 were calculated, in a supercell of 96 atoms whose images lie 10.8 Å apart. There, at one mean-value k-point, away from Γ, VASP relaxed nine defect structures with PBEsol, and then, with r²SCAN, the best at each charge that the defect held. A relaxation stops, often at its first step in the second functional, once it is predicted to gain under 4 meV more in the first or 8 meV in the second, and that gain is counted. One that runs out of steps may have up to 50 meV left. The size correction (after Kumagai and Oba) uses a static permittivity of 7.8 to 11.2 by axis. Of two sites it is on the one that is lowest at a charge of −1, by 0.23 eV in PBEsol. Its other charges were started only there, and on another site its levels may differ.", "Only the nearest neighbours are listed, so longer bonds may be left out.", "The remaining notes are on the crystal's structure and ground state.", "r²SCAN puts Cu's and Ag's filled d levels too high, so such a compound's gap is typically 0.8 to 1.5 eV too narrow, and can close."], "caution": "Some of these results are doubtful; see the notes after them.", "values": {"host_band_gap_eV": 1.75, "stable_charges": [0, -1], "further_charges_may_be_stable": true, "transition_levels": [{"charges": "0/-1", "above_valence_band_eV": 0.76, "below_conduction_band_eV": 0.99}], "formation_energy_with_fermi_level_at_valence_band_top_eV": {"0": 4.92, "-1": 5.68}, "formation_energy_with_fermi_level_in_mid_gap_eV": 4.81, "growth_for_these_energies": {"chemical_potentials_from_elements_at_0_K_eV": {"N": -1.03, "O": -0.69}, "in_equilibrium_with": ["the phases into which the crystal would decompose, in its place", "elemental Ag", "N₂ gas at 1000 K and 1 bar", "solid AgInO₂ from the Materials Project", "solid In₂O₃ from the Materials Project"]}, "unpaired_electrons": {"0": 1, "-1": 0}}, "structure": {"cell": {"a": 3.129, "c": 12.581}, "sites": [["Ag", "2d", "1/3", "2/3", 0.2575], ["In", "1a", 0, 0, 0], ["Ga", "1b", 0, 0, 0.5], ["O", "2d", "1/3", "2/3", 0.0915], ["O", "2d", "1/3", "2/3", 0.4242]], "relaxed_in": "r²SCAN", "starting_structure": "a calculated one from the Open Quantum Materials Database"}, "ground_state": {"method": "r²SCAN", "program": "our DFT code", "energy_above_hull_meV_per_atom": 49, "magnetic_order": "none"}, "notes_on_the_results": {"notes": ["Aligned by the mean electrostatic potential, HSE06's valence-band top lies 0.67 eV below r²SCAN's, and its conduction-band bottom 0.24 eV above r²SCAN's, whose gap is 0.84 eV with the supercell's settings. Unless it is said below, a deep level stays put while those edges move, so its depth changes by that edge's shift.", "At the level (0/−1) the hole is localised on and around one Ag (one with 1 N and 1 O neighbours), though it is at the point of spreading. Its energy is taken from the orbital that it empties, in the distorted cell with that orbital filled, since r²SCAN would spread it out, and moves with the valence-band top from r²SCAN to HSE06. In our tests holes that spread this far over their neighbours came out 0.2 to 0.3 eV too deep in a cell of the usual size. It isn't known whether the defect can turn positive, since no starting structure put a second hole into the first one's distortion.", "At a charge of −1, it has 3 Ga at 2.00 Å and 1 Ag at 2.04 Å, where O had 3 Ga at 2.04 Å and 1 Ag at 2.10 Å. At a charge of 0 the defect has the localised hole. 25% of its orbital is on one Ag, with 13% on one N and 12% in all on two more Ag nearby. The first Ag's bond to N, of 2.04 Å, shortens by 0.01 Å, and its bond to O, of 2.10 Å, hardly changes.", "By these energies the crystal can't form from O₂ at 1000 K and 1 bar (−1.10 eV for O), so, of the growths that its competing phases allow, the one that needs the least of that gas is taken, whether or not it is the best. These energies put the crystal 49 meV per atom above its competing phases of other formulas, so it is taken as level with them, which narrows the chemical potentials' range or fixes them.", "The following capture's numbers are only for information, and aren't settled, since the carrier is loosely trapped, and in GaN such a one's emission came out 0.8 eV too low. At a charge of 0 the defect can capture an electron from the conduction-band bottom, which frees 0.99 eV. The atoms then move, by 0.6 amu^½ Å in mass-weighted distance, and give 0.20 eV to phonons, so the emission peaks at 0.79 eV. Of that relaxation, 0.12 eV is the correction for the cell's size, mostly for the ions' polarisation beyond it. The motion and its forces are only those within the cell. They relax too little within the cell for the phonons' energy to be told from noise, but by a classical estimate the band is 0.24 eV wide at half its height at 300 K. As it came, that energy is 66 meV, for a Huang–Rhys factor of 3.1, which is only for information. The two states' parabolas cross 0.77 eV up, which is the classical barrier to capture without light. Any error in HSE06's gap passes into these energies."]}, "run_times": {"this_property": ["Our DFT code, r²SCAN single point (8 atoms, 144 k-points): 5 s on 4 vCPUs (Intel Xeon 6975P-C).", "Our DFT code, HSE06 single point with band energies (8 atoms, 225 k-points, bands at 2 k-points): 49 s on 16 vCPUs (AMD EPYC).", "Our DFT code, r²SCAN single point with band energies (8 atoms, 225 k-points, bands at 4 k-points): 5 s on 4 vCPUs (Intel Xeon).", "Our DFT code, r²SCAN DFPT Γ-point phonons, permittivity and Born charges with their ground state (8 atoms, 225 k-points, further k-points of its own for the field's response): 2.6 min on 4 vCPUs (Intel Xeon Platinum 8488C).", "pydefect, finite-size charge corrections, 12 runs: 2 to 3 s each on 4 vCPUs (AMD EPYC), summing to 33 s.", "Its runs, timed or not, include those on the perfect crystal, and any on an element, but not those behind its hull of competing phases."]}}